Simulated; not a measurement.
{"formula": "YSi3", "space_group": "Cmcm", "property": "optical response and colour of a metal", "method": {"name": "r²SCAN", "program": "dft", "known_error": "In our tests on 21 metals, its reflectance near 633 nm missed the measured one by 4 percentage points in the median, but by 19 to 28 in copper, TiN and AuAl₂, and in an earlier test by 38 in VN."}, "notes": ["The spectrum is that of independent particles, without local fields or spin–orbit coupling. The free electrons' damping isn't calculated, but taken as 0.1 eV. The transitions between bands are smeared by 0.1 eV, and their lifetimes, which would smooth peaks and dips, are left out.", "A reflectance is a flat surface's at normal incidence, and the colour is that of its mirror reflection in daylight. They and ε are means over polarisations. The film is free-standing and has that mean ε, and the sunlight is AM1.5G. The sphere is far smaller than the wavelength, and a value for a range is a mean over photon energy.", "The lowest plasmon is taken as the first energy at which ε₁ rises through zero with an ε₂ under 2, or under 5 if that zero is sharp. The strongest peak of energy loss can lie far higher. Over 8 eV ε₁ often grazes zero, so the plasmon can be many eV wide, and another zero could have counted. Its energy hasn't been tested against measurement."], "values": {"unscreened_plasma_energy_of_free_electrons_eV": 5.12, "least_unscreened_plasma_energy_over_polarisations_eV": 2.74, "polarisation_of_plasmon_and_onset": "along c", "lowest_plasmon_eV": 16.38, "interband_onset_eV": null, "reflectance_percent": {"450 nm": 52, "550 nm": 59, "633 nm": 62, "650 nm": 61}, "permittivity_at_633_nm": {"ε1": -5.7, "ε2": 22}, "interband_ε2": {"0.5 eV": 51, "0.75 eV": 40, "1 eV": 28, "1.25 eV": 26, "1.5 eV": 27, "2 eV": 21, "3 eV": 14, "5 eV": 13}, "plasmonic_quality_−ε1/ε2_at_633_nm": 0.26, "colour_CIELAB": {"L*": 81, "a*": 0, "b*": 6, "C*": 6}, "sunlight_absorbed_by_an_opaque_piece_percent": 39, "daylight_through_a_10_nm_film_percent": 25, "width_of_hyperbolic_range_eV": 0.0, "absorption_of_a_small_sphere_in_water_um2_per_um3": {"400 to 700 nm": 14, "700 to 1350 nm": 4.1}, "mean_interband_ε2_from_800_to_2500_nm": 32}, "structure": {"cell": {"a": 3.842, "b": 21.018, "c": 3.772}, "sites": [["Y", "4c", 0, 0.0859, 0.25], ["Si", "4c", 0, 0.4668, 0.25], ["Si", "4c", 0, 0.6933, 0.25], ["Si", "4c", 0, 0.8053, 0.25]], "relaxed_in": "r²SCAN", "starting_structure": "a calculated one from the Alexandria database"}, "ground_state": {"method": "r²SCAN", "program": "dft", "energy_above_hull_meV_per_atom": 142, "magnetic_order": "none"}, "notes_on_the_results": {"notes": ["The free electrons' plasma energy is 5.12 eV (5.8 along a, 2.7 along b and 6.1 along c). The plasmon is given for light polarised along c, where the crystal conducts best. With the transitions between bands, the lowest plasmon lies at 16.38 eV, where that polarisation's ε₁ rises through zero and ε₂, with the free electrons' part, is 0.16.", "For light polarised along c, the ε₂ of the transitions between bands is already over 1 at 0.3 eV, the lowest energy that is looked at, so no onset is given. A clear window, in which it stays under 1 just above the plasmon, is looked for only where the plasmon lies under 5 eV.", "At 633 nm, by axis, ε is −16 + 22i along a, 9.9 + 18i along b and −11 + 26i along c. Depending on the polarisation, it reflects 72% along a, 47% along b and 66% along c, a contrast of 25 points.", "The absorption of a small sphere of it in water has no strong, clear peak between 0.5 and 5 eV, but rises to 44 μm² per μm³ by 5 eV. The sphere's plasmon needs ε₁ near −3.5 and a small ε₂.", "From 0.60 eV to 4.45 eV, ε₁ is negative for one polarisation and positive for another. But to count as hyperbolic it has to be larger in size than ε₂ in both, and no such range is 0.05 eV wide. Within that stretch it comes nearest at 1.08 eV, where ε is −23 + 31i along a, 12 + 17i along b and −23 + 38i along c."]}, "run_times": {"this_property": ["r²SCAN single point with independent-particle optics (8 atoms, 384 k-points, 96-point k-mesh for the optics, 79 bands, k·p interpolation between the k-points): 31 s on 4 vCPUs (AMD EPYC)."]}}